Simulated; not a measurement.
{"film": "amorphous In–Ga–Zn oxide (In:Ga:Zn = 4:2:3)", "defect": "an oxygen vacancy", "series": "Oxygen vacancies in amorphous In–Ga–Zn oxide (In:Ga:Zn = 4:2:3), from site to site", "method": "Plane-wave PAW DFT in our DFT code, at the one k-point (¼, ¼, ¼) and at the film's own fixed lattice. r²SCAN found the structures, with the middle of a smooth cutoff at 330 eV in the searches and then at 540 eV. HSE06, DD-PBE0 and HISS are single points at those structures, at 510 eV. DD-PBE0 has 1/ε∞ = 0.267 of exact exchange, by the film's calculated ε∞, and HISS is a double range-separated hybrid. An even number of electrons was relaxed without spin, and then tested for a lower magnetic state in r²SCAN, but in the hybrids only at saddles with a narrow gap. \"HSE06, relaxed\" is no single point, but has each structure converged again in HSE06. At each charge DFT relaxed starting structures about the site, and for a full shell that stayed there a learned potential proposed more. The lowest form at the site was taken, which needn't be the lowest in the cell. Where hops were searched, it then settled, step by step, into any lower minimum that it reaches with its electrons kept, either over less than 0.2 eV or, if that minimum is no hop away, by a way no higher than its lowest hop. Values are for the settled form unless they say otherwise. A vacancy lies at that O site of the perfect film which is left over when all O are matched to those by the least movement, so it can move while trapped electrons stay on some of the same metals. An ionised one often settles at another site, and its main level then includes that move. Annealing, which wasn't done, would let an ionised one find lower sites and the glass close up further about it, and so raise its levels. A formation energy has the Fermi level at the conduction edge, counts O from ½O₂ and H from ½H₂ at rest, and has Kumagai and Oba's correction for a charge's images. A level (q/q′) is the Fermi level at which those charges tie. Levels are counted from the same method's conduction edge in the perfect cell, with its atoms at rest, so a negative one is in the gap and a positive one in the band. That edge is at Γ, from a 2×2×2 mesh. Electrons that spread over more than a quarter of the atoms are the band's, and give no value. Atoms' shares and charges, lengths and harmonic wavenumbers are r²SCAN's. A free energy adds the ideal gas and three modes for each atom that comes or goes, and no other change in the film's vibrations or edges. To see whether the glass itself had relaxed, each full shell's form was undone, with any missing O put back in the best of up to 25 holes. A form one hop away wasn't, and may include such a gain. It's the end of one of the lowest few hops, and others may end lower. In, Ga and Zn count as bonded to O within 2.65, 2.35 and 2.5 Å, and to H within 2.45, 2.2 and 2.25. A bond to O is broken or made if it passes that by 0.15 Å on both sides. Coordinates are in Å from the O, the vacant site, the H or the middle of two H.", "film's_making": "The film is modelled by 6 cubic, periodic and stoichiometric cells of 168 atoms, with no surface and no hydrogen of their own. A learned potential cooled each from a melt, at 10 K/ps from 1,900 to 700 K, at no pressure. 2 more of this film's cells were dropped for beginning to crystallise. r²SCAN relaxed the cells to zero pressure, though a cube keeps a shear stress of about 1 GPa, and aged them: it put a vacancy (neutral, and +2) or a proton at each O, or a hydride beside each metal atom, relaxed, undid that and relaxed again, and kept any form that was over 0.04 eV lower with no O–O or metal–metal bond. A wider search can still find lower ones. A sputtered or ALD film isn't made so, and its structure may differ.", "known_errors": "At 34 sites r²SCAN's search was repeated with twice the effort and another seed. Of their 60 forms, 49 kept their energy within 0.05 eV. Seven came out lower, by up to 0.4 eV (about 30% of r²SCAN's gap), and four higher, by up to 0.75. Forms in five compositions were relaxed again in cells eight times as large, in r²SCAN at the lower cutoff and with no new search. Some bare vacancies then gave their electrons to the band, and fell by 0.4 to 1.5 eV (30% of r²SCAN's gap or more), so the small cell can hold forms that a film wouldn't. They were all three neutral ones whose filled level lay within 0.3 eV of the conduction edge, three of 13 from there to 0.7, and seven of nine at +1 within 0.6, but none of 13 deeper forms. With electrons kept at the defect, 39 levels moved by 0.05 eV (root mean square; 4% of that gap), and 81 formation energies by 0.06, but 20 others, in which more than five atoms move over 0.5 Å, by 0.18 (15%). At the same structures, 16 r²SCAN levels differed in VASP by 0.04 eV, and 40 formation energies by 0.07 (root mean squares; 3 and 5% of the gap). From each method's conduction edge, 29 levels lay on average 0.57 eV higher in r²SCAN than in the RPA with G₀W₀'s edge, and 0.40 higher in HSE06 (19 and 14% of G₀W₀'s gap). DD-PBE0's and HISS's differed from the RPA's by 2 and 5% of it (root mean squares), though their gaps are 17% wider. Where the ionised vacancy barely stays at its site, how far it settles depends on the search. ", "lab_check": "We found no measured thermodynamic level or formation energy of this defect in an amorphous film, so those and their trends with composition are unchecked. In crystalline ZnO, each method makes the vacancy deep, with no stable +1 charge, as is observed. Its filled level's depth there was 32% (1.0 eV) less than its absorption peak's energy in HSE06, which misses our bar of 0.8 eV, and 9 to 11% less in DD-PBE0 and HISS. With no bar set, 53 neutral vacancies' filled levels in amorphous InGaZnO₄ were compared with the mean optical depths of states in two sorts of transistor, which were put down to vacancies only by comparison with DFT. On average HSE06's were 17 and 31% too shallow, DD-PBE0's 36 and 13% too deep, and HISS's within 15%. HSE06's gap of amorphous InGaZnO₄ is 21% under measured ones, and DD-PBE0's and HISS's are 8 to 9% over.", "cell": {"atoms": "In32 Ga16 Zn24 O96", "side_Å": 12.83, "film's_density_g/cm³": 6.04}, "site": "cell 1, site 167 (In2Ga), an O that was chosen at random, apart from its cell's others", "that_O_in_the_perfect_film": {"its_metals_(and_how_many_O_each_has)": "Ga at 1.84 Å (4 O), In at 2.08 Å (5 O), In at 2.09 Å (6 O)", "Bader_charge_e": -1.3, "electron's_potential_energy_over_the_mean_at_O_eV": -0.24, "atoms_within_3.5_Å_xyz": "O 0.00 0.00 0.00; Ga 1.56 0.29 -0.94; In 0.46 -0.07 2.03; In -1.46 -1.35 -0.65; O 2.49 1.10 0.46; O -0.64 1.78 2.17; O -1.19 2.18 -1.57; O 0.30 -2.90 -0.44; O -2.54 -0.53 1.47; O 2.48 -1.26 -1.13; O -0.89 -1.03 -2.68; In -0.74 2.95 0.33; O 1.39 1.11 -2.55; O 2.08 -1.57 1.81; Ga 2.02 -2.47 0.17; O -3.25 -0.01 -1.10; In -0.69 0.98 -3.26"}, "cell's_gap_eV": {"r²SCAN": 1.17, "HSE06": 2.24, "DD-PBE0": 3.1, "HISS": 3.19, "HSE06, relaxed": 2.29}, "calculated_static_permittivity_in_the_correction": 13.1, "charges": [{"charge": "+2", "starting_structures": "29, of which 5 went to another place or bonding", "has_settled_at_another_O_site": {"its_metals_(and_how_many_O_each_has)": "Ga at 1.91 Å (5 O), In at 2.11 Å (5 O), Zn at 2.20 Å (5 O), In at 2.26 Å (6 O)", "Bader_charge_e": -1.31, "electron's_potential_energy_over_the_mean_at_O_eV": 0.1}, "from_the_chosen_site_Å": 6.28, "film's_change": {"furthest_move": "O by 3.01 Å", "move_over_0.5_Å": "3 O and 1 Zn", "bonds_broken": "3 In–O, 1 Ga–O and 1 Zn–O", "bonds_made": "2 In–O, 1 Ga–O and 1 Zn–O"}, "atoms_within_3.5_Å_xyz": "O -0.27 1.57 -1.00; Ga -0.46 1.83 0.80; In 0.70 -0.03 -1.98; O -1.02 0.58 2.01; In -2.01 -0.97 1.05; Zn 1.60 -1.91 0.62; O 1.36 -2.02 -1.32; O -0.34 -2.31 1.54; O -0.95 -1.09 -2.48; O 1.17 2.18 1.56; O 2.99 -0.45 0.62; O -3.06 0.52 -0.13; Zn -0.55 -2.79 -1.38; O -2.53 -2.14 -0.60; O 2.57 1.02 -1.93; Zn 2.58 0.91 2.07", "formation_energy_eV": {"r²SCAN": 2.57, "HSE06": 2.66, "DD-PBE0": 3.41, "HISS": 3.61, "HSE06, relaxed": 2.7}, "of_which_the_images'_correction_in_r²SCAN_eV": 0.38, "a_lower_form_one_hop_away": {"hop": "the vacancy moves", "barrier_in_r²SCAN_eV": 0.47, "formation_energy_eV": {"r²SCAN": 2.34, "HSE06": 2.39, "DD-PBE0": 3.13, "HISS": 3.27, "HSE06, relaxed": 2.42}}, "formation_energy_at_the_chosen_site,_before_it_settles_eV": {"r²SCAN": 3.29, "HSE06": 3.56, "DD-PBE0": 4.33, "HISS": 4.71, "HSE06, relaxed": 3.6}}, {"charge": "+1", "starting_structures": "4, of which 2 gave electrons to the conduction band", "trapped_electrons": {"of_the_highest_filled_level": "Ga with 3 O has 14% (and gains 0.30 e), In with 6 O has 13% (and gains 0.26 e), In with 5 O has 10% (and gains 0.17 e)", "closest_of_those_metals": "Ga–In at 3.15 Å, against 3.18 in the perfect film"}, "film's_change": {"furthest_move": "Zn by 0.70 Å", "move_over_0.5_Å": "1 Zn and 1 O", "bonds_broken": "1 Zn–O", "bonds_made": "1 In–O and 1 Zn–O"}, "trapped_electrons'_Kohn–Sham_level_eV": {"r²SCAN": -0.66, "HSE06": -1.21, "DD-PBE0": -1.99, "HISS": -1.8, "HSE06, relaxed": -1.27}, "formation_energy_eV": {"r²SCAN": 4.27, "HSE06": 4.37, "DD-PBE0": 4.79, "HISS": 5.27, "HSE06, relaxed": 4.39}, "of_which_the_images'_correction_in_r²SCAN_eV": 0.11}, {"charge": "0", "starting_structures": "38, of which 7 gave electrons to the conduction band", "trapped_electrons": {"of_the_highest_filled_level": "In with 5 O has 13% (and gains 0.50 e), Ga with 3 O has 12% (and gains 0.49 e), In with 5 O has 8% (and gains 0.27 e)", "closest_of_those_metals": "In–Ga at 2.90 Å, against 3.45 in the perfect film"}, "film's_change": {"furthest_move": "Zn by 0.69 Å", "move_over_0.5_Å": "1 Zn", "bonds_broken": "1 Zn–O", "bonds_made": "1 In–O and 1 Zn–O"}, "atoms_within_3.5_Å_xyz": "Ga 1.28 0.18 -0.92; In -1.26 -1.14 -0.47; In 0.48 -0.08 1.86; O 2.10 1.08 0.53; O -1.15 1.99 -1.42; O -0.65 1.72 2.09; O 2.38 -1.26 -1.14; O -0.96 -1.02 -2.63; O 0.37 -2.93 -0.40; O -2.58 -0.51 1.47; O 1.34 1.08 -2.53; In -0.75 3.03 0.36; O 2.11 -1.60 1.81; Ga 2.08 -2.50 0.18; O -3.24 -0.03 -1.09; In -0.72 0.98 -3.28", "trapped_electrons'_Kohn–Sham_level_eV": {"r²SCAN": -0.89, "HSE06": -1.55, "DD-PBE0": -2.34, "HISS": -2.18, "HSE06, relaxed": -1.59}, "formation_energy_eV": {"r²SCAN": 3.77, "HSE06": 3.53, "DD-PBE0": 3.57, "HISS": 3.98, "HSE06, relaxed": 3.53}, "a_lower_form_one_hop_away": {"hop": "the vacancy moves", "barrier_in_r²SCAN_eV": 1.07, "formation_energy_eV": {"r²SCAN": 2.96, "HSE06": 2.71, "DD-PBE0": 2.75, "HISS": 3.13, "HSE06, relaxed": 2.71}}}], "level_(+2/0)_from_the_conduction_edge_eV": {"r²SCAN": 0.6, "HSE06": 0.44, "DD-PBE0": 0.08, "HISS": 0.18, "HSE06, relaxed": 0.41}, "that_level_with_the_lower_forms_one_hop_away_eV": {"r²SCAN": 0.31, "HSE06": 0.16, "DD-PBE0": -0.19, "HISS": -0.07, "HSE06, relaxed": 0.15}, "stable_charge_at_the_conduction_edge,_before_any_hop": {"r²SCAN": "+2", "HSE06": "+2", "DD-PBE0": "+2", "HISS": "+2", "HSE06, relaxed": "+2"}, "those_methods_agree_on_it": true, "levels_with_every_charge_at_the_chosen_site_eV": {"(+2/0)": {"r²SCAN": 0.24, "HSE06": -0.01, "DD-PBE0": -0.38, "HISS": -0.37, "HSE06, relaxed": -0.04}, "(+2/+1)": {"r²SCAN": 0.99, "HSE06": 0.81, "DD-PBE0": 0.46, "HISS": 0.56, "HSE06, relaxed": 0.79}, "(+1/0)": {"r²SCAN": -0.5, "HSE06": -0.84, "DD-PBE0": -1.21, "HISS": -1.29, "HSE06, relaxed": -0.86}}, "correlation_energy_U_there,_the_second_electron's_level_less_the_first's_eV": {"r²SCAN": -1.49, "HSE06": -1.64, "DD-PBE0": -1.67, "HISS": -1.85, "HSE06, relaxed": -1.64}, "notes": ["At charge +1, the program warns of unconfirmed_state in HSE06, DD-PBE0, HISS and relaxed HSE06.", "In DD-PBE0 and HISS, the other charge is the stable one after that hop."], "note_on_the_runs": "A run of rough relaxations has up to four, with the time of all and the steps of the longest.", "run_times": ["rough r²SCAN relaxations of a search, in our DFT code, 31 runs (167 to 168 atoms): 50 to 827 s each on 8 vCPUs (AMD EPYC).", "relaxations with a learned potential, and not DFT, 2 runs (167 atoms): 4 s each on one shared H100.", "r²SCAN relaxation and single point, in our DFT code, 5 runs (167 to 168 atoms): 156 to 415 s each on 8 vCPUs (AMD EPYC).", "single points in HSE06, DD-PBE0, HISS, with the search for lower states, in our DFT code, 5 runs (167 to 168 atoms): 38 to 185 s each on one H200.", "HSE06 relaxation and single point, in our DFT code, 5 runs (167 to 168 atoms): 20 to 68 s each on one H200.", "rough r²SCAN relaxations of a search, in our DFT code (167 atoms): 300 s on 4 vCPUs (AMD EPYC).", "the molecule O₂ in each method, in our DFT code (2 atoms): 291 s on 8 vCPUs (AMD EPYC).", "r²SCAN force constants by finite differences, in our DFT code (168 atoms): 234 s on 8 vCPUs (AMD EPYC).", "r²SCAN relaxation and single point, in our DFT code (168 atoms): 16 s on one H200.", "single points in r²SCAN, HSE06, DD-PBE0, HISS, with the search for lower states, in our DFT code (168 atoms): 123 s on one H200.", "single points in HSE06, with the search for lower states, in our DFT code (168 atoms): 40 s on one H200."]}